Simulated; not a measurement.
{"property": "core-level binding energies and their shifts (XPS)", "surface": "TiN(111), with a full layer of NH in the places of the next N", "species": "What this step leaves on the surface.", "step": "First ligand exchange, on TiN(111), with a full layer of NH in the places of the next N: MoO₂Cl₂ binds at N–H and loses Cl as HCl", "equation": "N–H* + MoO₂Cl₂ → N–MoO₂Cl* + HCl", "notation": "A star marks what is bound to the surface.", "molecules": ["MoO₂Cl₂, dichlorodioxomolybdenum", "HCl, hydrogen chloride"], "structure_from": "r²SCAN+rVV10 in our DFT code relaxed it, after a search with a learned potential. In that functional the step's energy is -0.98 eV, where a negative one is downhill. That doesn't show that the step occurs, and the product may have lower forms.", "series": ["Core levels after a step on several surfaces: MoO₂Cl₂ binds at X–H and loses Cl as HCl, changing the surface"], "slab": "The slab was cut from the bulk crystal, with 7 atomic layers, of which 4 are Ti. The lowest 3 are held at the bulk's places. A held layer of O covers its back. Here its cell has 48 Ti, 48 N, 14 O, 11 H, Mo and Cl in all, on 0.93 nm², which makes 1.08 of the added species per nm². The full, ordered layer is an idealised ending.", "definition": "A binding energy is the energy that takes one electron out of that atom's core shell, with the other electrons relaxed and the nuclei held, as in the main line of an X-ray photoelectron spectrum (XPS). It counts from the Fermi level. For a shift from a gas, the clean face's work function is added. A shift is this line less the other, so that a positive one is a higher binding energy. Its initial-state part is the change in the depth of the shell's Kohn–Sham level without a hole, and its final-state part is the rest, which is negative where the hole is better screened. Satellites, multiplets and vibrations are left out.", "method": "Plane-wave PAW DFT in VASP 6.6.1, in r²SCAN, RPBE and PBEsol, all on that one structure, with a cutoff of 450 eV, real-space projectors, Gaussian smearing of 0.15 eV, a shifted 3×3 mesh, and the Coulomb kernel cut off across the vacuum. The PAW files are Ti_sv, N_GW, O, H, Mo_sv and Cl_GW. Each energy is the difference of two self-consistent total energies, with and without the hole (ΔSCF). The hole is spherical and has no spin, and the rest of the core is frozen. The runs have no spin. The electron goes to the Fermi level. Our own classical correction, for a charge and its mirror image with the calculated dipole, takes out the repulsion of the hole's periodic images. Charges are Bader's, from critic2, and count the hole's own. They're only a rough guide to a shift, since a hole makes its atom's basin swell, and the border between two atoms of one element moves easily. So a species' gain of Bader electrons overstates what the hole draws from the slab, most of all where its atom is bonded to the surface. A bond here is a distance within about 0.4 Å of the sum of two covalent radii.", "scale": "The calculation gives only differences, so each functional is made to match one measured line of each element, which no shift depends on: Mo 3d5/2 at 227.9 eV from the Fermi level in molybdenum (as given by the X-Ray Data Booklet); Cl 2p3/2 at 207.39 eV in HCl gas (as given by Beach, 1985); O 1s at 539.9 eV in H2O gas (as given by Ozaki et al., 2016); N 1s at 405.52 eV in NH3 gas (as given by Jana and Herbert, 2023); Ti 2p3/2 at 453.8 eV from the Fermi level in titanium (as given by the X-Ray Data Booklet).", "known_errors": "Our lab check was on faces of metals, clean and with atoms or small molecules. r²SCAN missed 19 measured shifts of the substrate's own top atoms by 0.07 eV on average, or 20% of their mean size (RPBE by 0.06 eV and PBEsol by 0.06 eV), and by 0.1 at most, and had the right sign in 15 of the 15 of 0.2 eV or more. It missed 34 binding energies by 0.20 eV on average, or 0.05% (RPBE by 0.26 eV and PBEsol by 0.27 eV), and by 0.7 at most. In a change of those from one species or surface to another it missed by 0.29 eV, or 23% of the changes' mean size. That met our own marks. It had no case like this one, with such a species on this sort of substrate, so these values' errors may be larger. A transition metal's own line in a compound is less sure: r²SCAN missed 6 measured shifts of Ti, Cr, Fe and Co between gases by 0.45 eV on average, or 18% (HSE06 by 0.30 eV). The scale of Mo and Ti is set in a metallic crystal, and carries over to other materials less well. On such scales r²SCAN's binding energies of gases were off from measurements by -0.1 to +0.1 eV for Sn, -1.2 to -0.3 eV for Ti, -1.1 to -0.3 eV for Cr, +0.3 to +0.4 eV for Fe and +0.2 to +0.9 eV for Co (at most 0.3%), and no other element was tested. A distance between such a line and another element's has that error too, and shifts between like compounds should be surer. On the molecules by which we chose the PAW files, r²SCAN's shifts differed on average from those of all-electron PySCF, whose whole core relaxes, by 0.17 eV for Mo (3%; 4 molecules; 0.04 eV in the final-state part alone), 0.09 eV for Cl (3%; 7 molecules; 0.03 eV in the final-state part alone), 0.03 eV for O (2%; 8 molecules; 0.05 eV in the final-state part alone), 0.04 eV for N (1%; 8 molecules; 0.02 eV in the final-state part alone) and 0.09 eV for Ti (3%; 3 molecules; 0.10 eV in the final-state part alone). In tests on Al, Cu or Ru, a line moved by 0.02 eV on average and 0.07 at most with the holes twice as far apart, at the same coverage (6 holes, in PBEsol); by 0.01 eV on average and 0.02 at most with a finer k-mesh (6 holes, in PBEsol); by 0.04 eV on average and 0.14 at most with a cutoff of 600 eV and exact projectors (6 holes, in r²SCAN). At the top of a tall species the holes' distance moved one by 0.11 eV. No thicker slab of a metal was tested. No shift of a surface species from a free molecule was checked against measurements, and such a one also has the error of the face's vacuum level. The lines are for this coverage, and include the field of the species in the other cells. In three PBEsol tests outside metals, a quarter of the coverage moved a line by 0.14 to 0.37 eV, or 14 to 27% of the species' change to the vacuum level. A line also depends on its structure: bonds 0.02 Å shorter moved one molecule's Hf 4f by 0.22 eV.", "doubts_on_the_structure": ["Each line's atom is described by its bonds in the structure that was used."], "substrate": {"about": "Its own lines are of a hole in a supercell of 128 atoms of the bulk crystal, at the slab's calculated lattice. The scales' crystals have lattices of their own, so even a pure metal's line can differ a little from the one that sets its scale.", "binding_energy_eV": {"Ti 2p3/2": {"r²SCAN": 454.73, "RPBE": 454.75, "PBEsol": 454.76}, "N 1s": {"r²SCAN": 397.22, "RPBE": 397.22, "PBEsol": 397.43}}, "clean_face's_work_function_eV": {"r²SCAN": 2.43, "RPBE": 2.39, "PBEsol": 2.54}, "work_function_with_the_species_in_r²SCAN_eV": 4.25}, "lines": [{"line": "Mo 3d5/2", "atom": "Mo1", "which_is": "Mo in ClMoO2, bonded to 2 O and Cl, and to N of the surface", "atoms_like_it_with_itself": 1, "bond_lengths_ang": {"O": [1.71, 1.71], "Cl": [2.31], "surface N": [1.86]}, "height_over_the_clean_face's_outermost_heavy_atom_ang": 2.0, "binding_energy_eV": {"r²SCAN": 230.54, "RPBE": 230.32, "PBEsol": 230.27}, "shifts": [{"from": "free MoO2Cl2's Mo bonded to 2 O and 2 Cl", "eV": {"r²SCAN": -6.64, "RPBE": -6.44, "PBEsol": -6.33}, "initial-state_part_in_r²SCAN_eV": -2.98, "final-state_part_in_r²SCAN_eV": -3.66}], "in_r²SCAN": {"bader_charge_without_and_with_the_hole_e": [2.42, 1.98], "species'_gain_of_bader_electrons_with_the_hole": 1.18, "correction_for_the_hole's_images_already_included_eV": 0.0}}, {"line": "Cl 2p3/2", "atom": "Cl2", "which_is": "Cl in ClMoO2, bonded to Mo", "atoms_like_it_with_itself": 1, "bond_lengths_ang": {"Mo": [2.31]}, "hydrogen_bonds": ["accepted from N, 2.53 Å from the H", "accepted from N, 2.56 Å from the H"], "height_over_the_clean_face's_outermost_heavy_atom_ang": 3.0, "binding_energy_eV": {"r²SCAN": 199.57, "RPBE": 199.51, "PBEsol": 199.54}, "shifts": [{"from": "free MoO2Cl2's Cl bonded to Mo", "eV": {"r²SCAN": -4.55, "RPBE": -4.53, "PBEsol": -4.48}, "initial-state_part_in_r²SCAN_eV": -2.48, "final-state_part_in_r²SCAN_eV": -2.07}], "in_r²SCAN": {"bader_charge_without_and_with_the_hole_e": [-0.57, 0.02], "species'_gain_of_bader_electrons_with_the_hole": 0.68, "correction_for_the_hole's_images_already_included_eV": -0.09}}, {"line": "O 1s", "atom": "O3", "which_is": "O in ClMoO2, bonded to Mo", "atoms_like_it_with_itself": 2, "bond_lengths_ang": {"Mo": [1.71]}, "hydrogen_bonds": ["accepted from N, 2.19 Å from the H", "accepted from N, 2.28 Å from the H"], "height_over_the_clean_face's_outermost_heavy_atom_ang": 2.5, "binding_energy_eV": {"r²SCAN": 530.23, "RPBE": 530.18, "PBEsol": 530.35}, "shifts": [{"from": "free MoO2Cl2's O bonded to Mo", "eV": {"r²SCAN": -5.73, "RPBE": -5.68, "PBEsol": -5.58}, "initial-state_part_in_r²SCAN_eV": -2.97, "final-state_part_in_r²SCAN_eV": -2.76}], "in_r²SCAN": {"bader_charge_without_and_with_the_hole_e": [-0.88, -0.63], "species'_gain_of_bader_electrons_with_the_hole": 0.84, "correction_for_the_hole's_images_already_included_eV": -0.01}}, {"line": "N 1s", "atom": "N4", "which_is": "surface N bonded to 3 Ti, and to Mo of the species", "atoms_like_it_with_itself": 1, "bond_lengths_ang": {"Ti": [2.1, 2.1, 2.11], "species Mo": [1.86]}, "height_over_the_clean_face's_outermost_heavy_atom_ang": 0.1, "binding_energy_eV": {"r²SCAN": 396.76, "RPBE": 396.73, "PBEsol": 396.97}, "shifts": [{"from": "the substrate's own line", "eV": {"r²SCAN": -0.46, "RPBE": -0.48, "PBEsol": -0.47}, "initial-state_part_in_r²SCAN_eV": -0.59, "final-state_part_in_r²SCAN_eV": 0.13}], "in_r²SCAN": {"bader_charge_without_and_with_the_hole_e": [-1.48, -1.29], "correction_for_the_hole's_images_already_included_eV": 0.0}}], "agreement_of_the_functionals": {"shifts_whose_sign_they_agree_on": 4, "shifts_whose_sign_they_disagree_on": 0, "their_mean_span": "0.14 eV, or 3% of the shifts' mean size"}, "clean_face's_top_atoms'_binding_energies_in_r²SCAN_eV": ["N bonded to H and 3 Ti, 0.0 Å deep: 396.56", "N bonded to 6 Ti, 2.3 Å deep: 397.12"], "structure": {"about": "In Å, with z along the outward normal. The atoms with lines are numbered, and the rest of the species and the slab's nearest atoms follow.", "cell_ang": [[10.347, 0.0, 0.0], [-5.174, 8.961, 0.0], [0.0, 0.0, 23.0]], "atoms": ["Mo1 0.00 0.00 0.00", "Cl2 2.08 -0.02 1.02", "O3 -0.86 -1.39 0.51", "N4 0.04 0.00 -1.86", "O -0.84 1.40 0.51", "Ti 0.90 -1.50 -3.03", "Ti 0.90 1.51 -3.03", "Ti -1.72 0.01 -3.04", "H -2.48 -1.53 -0.96", "H -2.48 1.54 -0.96", "H -0.06 2.95 -0.96", "H -0.06 -2.95 -0.96", "H 2.68 -1.47 -0.96", "H 2.68 1.48 -0.96", "N 1.75 0.01 -4.26", "N -0.83 -1.48 -4.27", "N -0.83 1.50 -4.27", "N 2.62 -1.49 -1.97", "N 2.62 1.50 -1.97", "N -2.56 -1.49 -1.97", "N 0.03 -2.99 -1.97", "N -2.56 1.50 -1.97", "N 0.03 3.00 -1.97"]}, "run_times": ["the ground state of a slab in VASP, in PBEsol and then RPBE and then r²SCAN (123 atoms): 3,333 s on 16 vCPUs (AMD EPYC).", "a core hole of a slab in VASP, in PBEsol and then RPBE and then r²SCAN, 4 runs (123 atoms): 2,419 to 4,913 s each on 16 vCPUs (AMD EPYC, Intel Xeon)."]}